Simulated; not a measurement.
{"formula": "ScVO3", "space_group": "R-3", "property": "Bader charges", "method": {"name": "r²SCAN+U (U = 1 eV on V), with Bader's analysis of the density", "program": "our DFT code", "known_error": "In our tests on over 100 crystals, our DFT code's and VASP's mean charges of an element differed by 0.01 e in the median, and by about 0.3 e at most, in perchlorates, where our DFT code's match a calculation with all the electrons."}, "notes": ["A Bader charge is not an oxidation state: in a salt it's usually smaller, and in an alloy it also counts how the atoms share the space.", "Our own script averages the atoms' charges, and gives any maximum of the density on a bond between two like atoms of a non-metal or metalloid to those atoms.", "The remaining notes are on the crystal's structure and ground state.", "In our tests on oxides, the gap in r²SCAN with a U missed measured ones by 0.5 eV on average, and was about as often too wide as too narrow.", "r²SCAN+U can choose the wrong magnetic order, or give one to a crystal that really has none."], "caution": "The crystal's structure or ground state is in some doubt; see the notes after the results.", "structure": {"cell": {"a": 5.197, "c": 14.026}, "sites": [["Sc", "6c", 0, 0, 0.1405], ["V", "6c", 0, 0, 0.3491], ["O", "18f", 0.0092, 0.3042, 0.2522]], "relaxed_in": "r²SCAN+U (U = 1 eV on V)", "starting_structure": "a calculated one from the Alexandria database"}, "values": {"mean_charges_e": {"Sc": 2.08, "V": 1.96, "O": -1.35}, "mean_basin_volumes_Å3": {"Sc": 8.5, "V": 8.1, "O": 12.7}}, "ground_state": {"method": "r²SCAN+U", "program": "our DFT code", "energy_above_hull_meV_per_atom": 46, "magnetic_order": "ferromagnetic", "kind_of_order_is_decided_in_this_method": false}, "notes_on_the_results": {"notes": ["The remaining notes are on the crystal's structure and ground state.", "Another structure of this formula, one from the Materials Project in space group Pnma, lies 11 meV per atom below the crystal.", "The magnetic order is undecided, since the lowest states are too close to rank with confidence.", "The gap depends on the order: in r²SCAN+U and on the same k-points, another state, with opposed spins and no net moment, has a gap that is 0.26 eV wider."]}, "run_times": {"this_property": ["Our DFT code, r²SCAN+U single point with Bader charges (10 atoms, 8×8×8 k-mesh, spin-polarised): 10 s on 16 vCPUs (AMD EPYC)."]}}